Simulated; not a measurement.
{"formula": "NbCr2", "space_group": "Fd-3m", "property": "optical response and colour of a metal", "method": {"name": "r²SCAN", "program": "dft", "known_error": "In our tests on 21 metals, its reflectance near 633 nm missed the measured one by 4 percentage points in the median, but by 19 to 28 in copper, TiN and AuAl₂, and in an earlier test by 38 in VN."}, "notes": ["The spectrum is that of independent particles, without local fields or spin–orbit coupling. The free electrons' damping isn't calculated, but taken as 0.1 eV. The transitions between bands are smeared by 0.1 eV, and their lifetimes, which would smooth peaks and dips, are left out.", "A reflectance is a flat surface's at normal incidence, and the colour is that of its mirror reflection in daylight. They and ε are means over polarisations. The film is free-standing and has that mean ε, and the sunlight is AM1.5G. The sphere is far smaller than the wavelength, and a value for a range is a mean over photon energy. The dip is the lowest clear local minimum from 390 to 750 nm, and its place is only rough.", "The lowest plasmon is taken as the first energy at which ε₁ rises through zero with an ε₂ under 2, or under 5 if that zero is sharp. The strongest peak of energy loss can lie far higher. Over 8 eV ε₁ often grazes zero, so the plasmon can be many eV wide, and another zero could have counted. Its energy hasn't been tested against measurement.", "The remaining notes are on the crystal's structure and ground state.", "r²SCAN puts the magnetic metals Cr, Fe and Co too low in energy beside many of their compounds, so one that has been made can seem unstable, most of all where that element is among its competing phases."], "values": {"unscreened_plasma_energy_of_free_electrons_eV": 4.04, "lowest_plasmon_eV": 10.47, "interband_onset_eV": null, "reflectance_percent": {"450 nm": 64, "550 nm": 66, "633 nm": 65, "650 nm": 65}, "permittivity_at_633_nm": {"ε1": 8.2, "ε2": 48}, "dip_in_reflectance": {"wavelength_nm": 410, "reflectance_percent": 55}, "interband_ε2": {"0.5 eV": 55, "0.75 eV": 33, "1 eV": 31, "1.25 eV": 36, "1.5 eV": 39, "2 eV": 47, "3 eV": 22, "5 eV": 13}, "colour_CIELAB": {"L*": 85, "a*": -3, "b*": 3, "C*": 4}, "sunlight_absorbed_by_an_opaque_piece_percent": 38, "daylight_through_a_10_nm_film_percent": 8, "absorption_of_a_small_sphere_in_water_um2_per_um3": {"400 to 700 nm": 8.1, "700 to 1350 nm": 2.5}, "mean_interband_ε2_from_800_to_2500_nm": 37}, "structure": {"origin_choice": 2, "cell": {"a": 6.914}, "sites": [["Nb", "8a", 0.125, 0.125, 0.125], ["Cr", "16d", 0.5, 0.5, 0.5]], "relaxed_in": "r²SCAN", "starting_structure": "a measured one from the Crystallography Open Database"}, "ground_state": {"method": "r²SCAN", "program": "dft", "energy_above_hull_meV_per_atom": 151, "magnetic_order": "none"}, "notes_on_the_results": {"notes": ["The mean ε₁ first rises through zero at 0.71 eV, but with an ε₂ of 39 that is too damped to count as a plasmon. The lowest zero that is sharp, or has little loss, is the plasmon at 10.47 eV.", "Up to 8 eV, the mean ε₂ of the transitions between bands has local peaks of 50 at 1.8 eV and 29 at 3.9 eV. It is already over 1 at 0.3 eV, the lowest energy that is looked at, so no onset is given. A clear window, in which it stays under 1 just above the plasmon, is looked for only where the plasmon lies under 5 eV.", "Between 0.5 and 5 eV, a small sphere of it in water absorbs with its most prominent peak at 4.52 eV, where its cross-section for each volume is 29 μm² per μm³ and ε is −6.3 + 16i. The sphere's plasmon needs ε₁ near −3.5 and a small ε₂."]}, "run_times": {"this_property": ["r²SCAN single point with independent-particle optics (6 atoms, 9×9×9 k-mesh, 57 empty bands): 5.1 min on 4 vCPUs (Intel Xeon)."]}}